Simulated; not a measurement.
{"series": "Ge on Li's site in different crystals", "what_changes": "the host, in order of its band gap", "about": "These values are gathered from the members' own records, and the series may have further members that aren't given here. A pair of members is compared in the methods that have both. The methods disagree on it if two put it in opposite orders, each by more than any stated margin, and it's otherwise too close to tell if one is within that margin. Signs are counted likewise. A percentage is null where the mean size is within the margin. Agreement between methods doesn't show that they're right.", "quantities": [{"quantity": "formation energy from the elements at 0 K, with the Fermi level in mid-gap, in eV", "methods_and_checks": ["The guest comes from its element at 0 K, and any atom that it replaces returns to its own, so no compound limits their chemical potentials. The Fermi level is in the middle of HSE06's gap, and each method has its own lowest charge there. The elements have r²SCAN's structures and magnetic orders in each method, but for weak moments and moves worth under 0.05 eV, and any change that r²SCAN found in a larger supercell is added in each. Unless it's noted otherwise, the r²SCAN and rev-vdW-DF2 values are VASP's, shifted by our DFT code's difference from it on single points in r²SCAN. The HSE06 value comes from the same code and supercells as its levels, with no dispersion forces. The rev-vdW-DF2 value comes from single points in VASP on r²SCAN's structures and spins, at each charge within 0.5 eV of the lowest in r²SCAN. HSE06's and rev-vdW-DF2's formation energies haven't been checked against measurements."], "members": [{"member": "LiNbO3 (R3c)", "r²SCAN": -0.01, "HSE06": -0.03, "rev-vdW-DF2": 0.32}, {"member": "LiTaO3 (R3c)", "r²SCAN": 1.05, "HSE06": 0.85, "rev-vdW-DF2": 1.24}], "agreement": {"margin": 0.1, "all methods": {"on_each_member's_sign": {"agree": 1, "disagree": 0, "too_close_to_tell": 1}, "on_each_pair's_order": {"agree": 1, "disagree": 0}}, "HSE06 against r²SCAN": {"on_each_member's_sign": {"agree": 1, "disagree": 0, "too_close_to_tell": 1}, "on_each_pair's_order": {"agree": 1, "disagree": 0}, "mean_difference": -0.11, "mean_absolute_difference_as_percent_of_the_mean_size": 20.8, "mean_absolute_difference_in_changes_between_members_as_percent_of_their_mean_size": 17.0}, "rev-vdW-DF2 against r²SCAN": {"on_each_member's_sign": {"agree": 1, "disagree": 0, "too_close_to_tell": 1}, "on_each_pair's_order": {"agree": 1, "disagree": 0}, "mean_difference": 0.26, "mean_absolute_difference_as_percent_of_the_mean_size": 49.1, "mean_absolute_difference_in_changes_between_members_as_percent_of_their_mean_size": 13.2}}}]}